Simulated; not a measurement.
{"formula": "Rb3Au2TlSb2", "space_group": "Pm", "property": "orbital make-up of the electronic states", "method": {"name": "r²SCAN+rVV10, with Löwdin's projections of the states", "program": "our DFT code", "known_error": "In our tests on 61 crystals, our DFT code and VASP agreed within 0.05 eV on a centre and 1 point on a share nine times in ten, but another choice of orbitals often changes a share by 10 to 60% of itself, and typically moves a centre by 0.1 eV, or by 0.3 for an early metal's d and 0.7 for a metal's p."}, "notes": ["Our DFT code projects the states on free atoms' orbitals, made orthogonal by Löwdin's method, and our own script averages over energy, so counts and shares are approximate.", "A shell's centre is the mean energy of the middle 80% of its filled states, over all its element's atoms, and its marks are the means around their 10% and 90% points. Its count includes its share of the bonds, so a formally empty shell has one too.", "Energies are from the valence-band top, and states are counted down to −12 eV, or −17 for Rb 4p, Tl 6s, Tl 6p, Sb 5s and Sb 5p. A shell may have gaps between its marks, so its centre is a mean and needn't be a level. Weight in a distant band can pull a mark far out, and the centre too.", "The shares of the highest filled and the lowest empty state are means over any states that are degenerate with them. Those within 0.3 eV can differ, since a flatter band nearby can outweigh that state.", "The rest of the states lies in shells that aren't named, such as most elements' outer s, or in no orbital, as between the atoms. Most metals' empty p shells aren't projected on, so their neighbours' counts and shares take in part of that weight.", "These states are calculated without spin–orbit coupling, which would split Au 5d, Rb 4p, Sb 5p and Tl 6p.", "The remaining notes are on the crystal's structure and ground state.", "Without spin–orbit coupling, a narrow gap in r²SCAN+rVV10 of a compound of Sb, Te, Hg or Tl can be too wide as well as too narrow."], "structure": {"cell": {"a": 6.277, "b": 6.764, "c": 6.924, "beta": 110.29}, "sites": [["Rb", "1a", 0, 0, 0], ["Rb", "1a", 0.3733, 0, 0.6933], ["Rb", "1b", 0.0443, 0.5, 0.3027], ["Au", "2c", 0.5138, 0.2663, 0.1763], ["Tl", "1b", 0.6845, 0.5, 0.6156], ["Sb", "1a", 0.7734, 0, 0.4279], ["Sb", "1b", 0.269, 0.5, 0.8694]], "relaxed_in": "r²SCAN+rVV10", "starting_structure": "a calculated one from the Open Quantum Materials Database"}, "values": {"filled_shells": {"Rb 4p": {"electrons_per_atom": 6.0, "centre_eV": -12.48, "lower_mark_eV": -12.8, "upper_mark_eV": -12.2}, "Au 5d": {"electrons_per_atom": 9.7, "centre_eV": -4.27, "lower_mark_eV": -5.1, "upper_mark_eV": -3.5}, "Tl 6s": {"electrons_per_atom": 1.9, "centre_eV": -6.06, "lower_mark_eV": -7.0, "upper_mark_eV": -2.2}, "Tl 6p": {"electrons_per_atom": 1.4, "centre_eV": null, "lower_mark_eV": null, "upper_mark_eV": -0.7}, "Sb 5s": {"electrons_per_atom": 1.7, "centre_eV": -8.96, "lower_mark_eV": -9.9, "upper_mark_eV": -4.6}, "Sb 5p": {"electrons_per_atom": 4.1, "centre_eV": -1.99, "lower_mark_eV": -5.1, "upper_mark_eV": -0.7}}, "shares_within_0.3_eV_of_the_valence_band_top_percent": {"Sb 5p": 61, "Tl 6s": 13, "Tl 6p": 8, "Au 5d": 8, "Sb 5s": 1, "the rest": 9}, "shares_within_0.3_eV_of_the_conduction_band_bottom_percent": {"Tl 6p": 53, "Sb 5p": 13, "Au 5d": 2, "Sb 5s": 2, "the rest": 29}, "shares_of_the_highest_filled_state_percent": {"Sb 5p": 65, "Tl 6s": 14, "Au 5d": 7, "Tl 6p": 6, "the rest": 7}, "shares_of_the_lowest_empty_state_percent": {"Tl 6p": 52, "Sb 5p": 11, "Sb 5s": 3, "Au 5d": 1, "the rest": 33}}, "ground_state": {"method": "r²SCAN+rVV10", "program": "our DFT code", "energy_above_hull_meV_per_atom": 42, "magnetic_order": "none"}, "notes_on_the_results": {"notes": ["Part of Tl 6p lies far down, among the s bands, which pull its lower mark down to −8.4 eV, and can pull its centre too, which comes out at −2.74 eV, so neither is given as a value.", "The highest energy at which Rb 4p holds most of the states is −12.21 eV, with no empty range between that and the next filled states."]}, "run_times": {"this_property": ["Our DFT code, r²SCAN+rVV10 single point with density of states (8 atoms, 5×5×5 k-mesh, 720-point k-mesh for the density of states): 1.9 min on 16 vCPUs (Intel Xeon)."]}}